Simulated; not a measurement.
{"formula": "Sr2InGa7", "space_group": "P-4m2", "property": "surface energy and work function", "of": {"face": "(1 1 2)", "termination": "2 Ga, with Sr2InGa3 at 0.63 Å beneath it as cut"}, "method": {"name": "r²SCAN on a slab", "program": "dft", "known_error": "In our r²SCAN tests, work functions were 0.2 eV too low on average and up to 0.7 (37 faces of 16 crystals), and five elements' mean surface energies within 21% of measurement; compounds' are untested."}, "notes": ["The surface stress is rough: in our test on one face of a metal, it went from 0.8 to 1.9 N/m with the mesh and the thickness.", "The cut breaks 17.5 Sr–Ga (3.41 to 3.59 Å), 10.0 Ga–Ga (2.64 to 3.18 Å), 5.0 In–Ga (2.72 to 3.18 Å) and 2.5 Sr–In (3.59 Å) bonds per nm², for the two new faces together.", "The slab is bare and stoichiometric. A learned potential (PET-OMat) chose its cut and starting positions, from which r²SCAN relaxed it. A reconstruction may have been missed, and no other thickness was tried."], "values": {"surface_energy_J_per_m2": 0.64, "work_function_eV": 3.82, "tensile_surface_stress_averaged_over_directions_N_per_m": 2.0, "outer_atoms_move_out_from_slab_middle_A": {"Ga": -0.12}}, "structure": {"cell": {"a": 4.496, "c": 10.843}, "sites": [["Sr", "2g", 0, 0.5, 0.258], ["In", "1a", 0, 0, 0], ["Ga", "1b", 0.5, 0.5, 0], ["Ga", "1c", 0.5, 0.5, 0.5], ["Ga", "1d", 0, 0, 0.5], ["Ga", "2g", 0, 0.5, 0.6275], ["Ga", "2g", 0, 0.5, 0.8582]], "relaxed_in": "r²SCAN", "starting_structure": "a calculated one from the Alexandria database", "slab": {"atoms": 40, "thickness_A": 11.0, "surface_cell": {"a": 6.36, "b": 12.57, "gamma": 90.0}}}, "ground_state": {"method": "r²SCAN", "program": "dft", "energy_above_hull_meV_per_atom": 12, "magnetic_order": "none"}, "run_times": {"this_property": ["The learned potential PET-OMat, first guess at the structure, which DFT may not use (10 atoms): 9 s on 4 vCPUs (AMD EPYC).", "The learned potential PET-OMat, screening and relaxations of candidate slabs, 3 runs (at most 112 atoms): from 28 s (1 face) to 4.8 min (13 faces) on 16 vCPUs, summing to 6.1 min.", "r²SCAN relaxation in a fixed cell, 4 runs (cell with vacuum): from 19 s (10 atoms, 81 k-points, 7 steps) to 54 s (40 atoms, 18 k-points, 5 steps) on 16 vCPUs, summing to 2.5 min.", "r²SCAN single point, 7 runs: from 15 s (10 atoms, 1,014 k-points) to 94 s (30 atoms, 65 k-points, cell with vacuum) on 16 vCPUs, summing to 5.0 min.", "r²SCAN single point (10 atoms, 169 k-points, cell with vacuum): 45 s on 4 vCPUs (Intel Xeon).", "Together these used 3.7 vCPU-hours.", "These runs were for 4 cuts of its faces together."]}}